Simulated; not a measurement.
{"formula": "YPSe2S2", "space_group": "P-1", "property": "band gap", "method": {"name": "HSE06, without phonons or spin–orbit coupling, but for the values that name the coupling", "program": "dft", "known_error": "In our tests on 150 semiconductors to which it gave 1 to 4 eV, HSE06 missed the measured gap by 0.3 eV on average, and was up to about 1 eV too narrow in ionic ones."}, "notes": ["HSE06's band edges were sought on its k-mesh, at points where the ground state's bands lie at or near their edges, and where its own levels pointed to a narrower gap. So a place that symmetry doesn't fix is usually taken from those bands, and is only rough.", "Coordinates of k are in the reciprocal axes of the conventional cell."], "structure": {"cell": {"a": 6.489, "b": 6.548, "c": 7.028, "alpha": 88.51, "beta": 87.02, "gamma": 86.55}, "sites": [["Y", "2i", 0.2037, 0.2248, 0.0611], ["P", "2i", 0.2966, 0.7519, 0.7941], ["Se", "2i", 0.3724, 0.7629, 0.0995], ["Se", "2i", 0.4293, 0.2584, 0.393], ["S", "2i", 0.0972, 0.0034, 0.746], ["S", "2i", 0.1081, 0.5135, 0.7616]], "relaxed_in": "r²SCAN+rVV10", "starting_structure": "a calculated one from the Open Quantum Materials Database"}, "values": {"band_gap_eV": 2.21, "gap_type": "indirect, but nearly direct", "valence_top_at": "near k = (0.22, 0, 0.37)", "conduction_bottom_at": "near k = (0.09, 0.03, 0.3)", "least_direct_gap_eV": 2.24, "least_direct_gap_at": "near k = (0.13, 0.03, 0.36)", "band_gap_with_spin_orbit_eV": 2.21}, "ground_state": {"method": "r²SCAN+rVV10", "program": "dft", "energy_above_hull_meV_per_atom": 5, "band_gap_eV": 1.63, "magnetic_order": "none"}, "notes_on_the_results": {"notes": ["At their nearest, the two edges' k-points lie 0.14 Å⁻¹ apart.", "Spin–orbit coupling doesn't change the gap in r²SCAN on this structure, and so is taken not to change HSE06's."]}, "run_times": {"this_property": ["HSE06 single point with band energies (12 atoms, 36 k-points, bands at 6 k-points): 21 s on 16 vCPUs (AMD EPYC).", "r²SCAN single point (12 atoms, 36 k-points): 12 s on 4 vCPUs (AMD EPYC).", "r²SCAN single point (12 atoms, 144 k-points): 9 s on 16 vCPUs (Intel Xeon).", "r²SCAN single point with band energies, 2 runs (12 atoms, 36 k-points): 8 s (bands at 59 k-points) and 15 s (bands at 129 k-points) on 16 vCPUs (AMD EPYC).", "r²SCAN single point with band energies (12 atoms, 36 k-points, bands at 15 k-points): 12 s on 4 vCPUs (AMD EPYC).", "r²SCAN+SOC single point with band energies (12 atoms, 36 k-points, with a search for the band edges over many further k-points): 39 s on 16 vCPUs (AMD EPYC).", "Together these used 26 vCPU-minutes.", "Of these, the runs added for a study of the band edges with spin–orbit coupling (methods run: r²SCAN, r²SCAN+SOC) used 21 vCPU-minutes.", "A calculation may also rest on runs that weren't added for it."]}}